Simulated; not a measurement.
{"formula": "BaErAgSe3", "space_group": "Cmcm", "property": "orbital make-up of the electronic states", "method": {"name": "r²SCAN+rVV10, with Löwdin's projections of the states", "program": "our DFT code", "known_error": "In our tests on 61 crystals, our DFT code and VASP agreed within 0.05 eV on a centre and 1 point on a share nine times in ten, but another choice of orbitals often changes a share by 10 to 60% of itself, and typically moves a centre by 0.1 eV, or by 0.3 for an early metal's d and 0.7 for a metal's p."}, "notes": ["Our DFT code projects the states on free atoms' orbitals, made orthogonal by Löwdin's method, and our own script averages over energy, so counts and shares are approximate.", "A shell's centre is the mean energy of the middle 80% of its filled states, over all its element's atoms, and its marks are the means around their 10% and 90% points. Its count includes its share of the bonds, so a formally empty shell has one too.", "Energies are from the valence-band top, and states are counted down to −12 eV, or −17 for Ba 5p, Er 5d and Se 4p. A shell may have gaps between its marks, so its centre is a mean and needn't be a level. Weight in a distant band can pull a mark far out, and the centre too.", "The shares of the highest filled and the lowest empty state are means over any states that are degenerate with them. Those within 0.3 eV can differ, since a flatter band nearby can outweigh that state.", "The rest of the states lies in shells that aren't named, such as most elements' outer s, or in no orbital, as between the atoms. Most metals' empty p shells aren't projected on, so their neighbours' counts and shares take in part of that weight.", "The empty d shell of Ba is projected on for the shares, and not for the counts.", "The d shells of Ba and Er are wide enough to take in part of the neighbours' states, so their weight in the filled states can be too high.", "These states are calculated without spin–orbit coupling, which would split Ba 5p and Se 4p.", "The remaining notes are on the crystal's structure and ground state.", "Er is calculated as trivalent, with its 4f electrons held in the core, so their moment and levels are left out. Its PAW file is pslibrary's, regenerated with an added f projector that was set by agreement with VASP.", "r²SCAN+rVV10 puts Cu's and Ag's filled d levels too high, so such a compound's gap is typically 0.6 to 1.1 eV too narrow, and can close."], "structure": {"cell": {"a": 4.225, "b": 14.076, "c": 10.598}, "sites": [["Ag", "4c", 0, 0.4678, 0.25], ["Ba", "4c", 0, 0.7507, 0.25], ["Er", "4a", 0, 0, 0], ["Se", "4c", 0, 0.0782, 0.25], ["Se", "8f", 0, 0.3641, 0.0473]], "relaxed_in": "r²SCAN+rVV10", "starting_structure": "a calculated one from the Open Quantum Materials Database"}, "values": {"filled_shells": {"Ag 4d": {"electrons_per_atom": 9.8, "centre_eV": -4.06, "lower_mark_eV": -4.8, "upper_mark_eV": -1.7}, "Ba 5p": {"electrons_per_atom": 6.0, "centre_eV": -12.93, "lower_mark_eV": -13.6, "upper_mark_eV": -12.0}, "Er 5d": {"electrons_per_atom": 1.9, "centre_eV": null, "lower_mark_eV": null, "upper_mark_eV": -1.3}, "Se 4p": {"electrons_per_atom": 5.0, "centre_eV": -2.34, "lower_mark_eV": -4.5, "upper_mark_eV": -0.8}}, "shares_within_0.3_eV_of_the_valence_band_top_percent": {"Se 4p": 81, "Ag 4d": 14, "Ba 5d": 2, "Er 5d": 2, "the rest": 2}, "shares_within_0.3_eV_of_the_conduction_band_bottom_percent": {"Er 5d": 47, "Ba 5d": 36, "Se 4p": 6, "Ag 4d": 3, "the rest": 8}, "shares_of_the_highest_filled_state_percent": {"Se 4p": 84, "Ag 4d": 14, "Ba 5d": 1, "the rest": 1}, "shares_of_the_lowest_empty_state_percent": {"Er 5d": 47, "Ba 5d": 36, "Se 4p": 4, "Ag 4d": 4, "the rest": 9}}, "ground_state": {"method": "r²SCAN+rVV10", "program": "our DFT code", "energy_above_hull_meV_per_atom": 0, "magnetic_order_without_4f_moments": "none"}, "notes_on_the_results": {"notes": ["Part of Er 5d lies far down, among the s bands, which pull its lower mark down to −11.5 eV, and can pull its centre too, which comes out at −3.42 eV, so neither is given as a value.", "The highest energy at which Ba 5p holds most of the states is −12.68 eV, with no empty range between that and the next filled states."]}, "run_times": {"this_property": ["Our DFT code, r²SCAN+rVV10 single point with density of states, 2 runs (12 atoms, 108 k-points, 1,176-point k-mesh for the density of states): 50 to 52 s each on 16 vCPUs (AMD EPYC).", "Of these, the runs added for the analysis of the shells (methods run: r²SCAN+rVV10) used 14 vCPU-minutes.", "Of these, the runs added for the analysis of the band edges (methods run: r²SCAN+rVV10) used 13 vCPU-minutes.", "A calculation may also rest on runs that weren't added for it."]}}